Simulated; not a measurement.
{"formula": "RbPb2NpBr8", "space_group": "P2/m", "property": "relaxed structure and formation energy", "method": {"name": "r²SCAN+U (U = 1 eV on Np)", "program": "dft", "known_error": "On 18 oxides and halides of Np and Pu in our tests, each left out of the fit of its elements' energies, it missed measured formation enthalpies by 0.04 eV per atom on average, but, partly against estimated enthalpies, it put some halides 0.05 to 0.27 too low."}, "notes": ["A learned potential took the relaxation's first steps, and DFT finished it. No distortion of lower symmetry was looked for, except any that an order of spins or orbitals brings, so the crystal may be unstable against one.", "The values with spin–orbit coupling rest on a further run, with no atom moved and the spins started along c. All the others leave it out. Without spin–orbit coupling, the formation energy of a compound of Pb or Bi is probably too low.", "The hull is built from a list of measured and predicted phases of these elements, in the same method. Most of those were relaxed by a learned potential and then loosely by DFT, which in a few left the potential's cell as it was.", "The energies of the metals with a U, and of O₂, F₂ and Cl₂, each have a shift that is fitted to measured formation enthalpies.", "In our tests on halides, partly against estimated enthalpies, the method favoured trivalent Np too much, by up to 0.25 eV per atom, which bears on the energy above the hull.", "A label such as Br1 counts that element's sites, in the structure's order.", "The formation energy is relative to bcc Rb, fcc Pb, Np's fitted energy and solid Br₂.", "Our list of phases has no other structure of this formula, so none was compared.", "The moments on neptunium are the spins alone, without the orbital moment, which opposes the spin and is usually as large or larger. The real moments on neptunium, and their order, may be quite different, or they may vanish.", "Neptunium has no stable isotope, so this crystal is radioactive.", "The formation energy isn't corrected for spin–orbit coupling.", "In our tests on NpO₂ and PuO₂, the gap in r²SCAN+U was 0.9 to 1.4 eV too narrow (against the measured gaps in McCleskey et al., J. Appl. Phys. 113, 013515, 2013).", "With spin–orbit coupling a gap in r²SCAN+U is usually too narrow, so it needn't be nearer the real one than the gap without.", "r²SCAN+U can choose the wrong magnetic order, or give one to a crystal that really has none."], "caution": "Some of these results are doubtful; see the notes after them.", "structure": {"cell": {"a": 6.989, "b": 9.327, "c": 7.187, "beta": 90.82}, "sites": [["Rb", "1a", 0, 0, 0], ["Pb", "2l", 0.5, 0.2472, 0.5], ["Np", "1b", 0, 0.5, 0], ["Br", "2m", 0.2646, 0, 0.6176], ["Br", "2n", 0.2421, 0.5, 0.6673], ["Br", "4o", 0.2543, 0.2818, 0.1502]], "relaxed_in": "r²SCAN+U (U = 1 eV on Np)", "before_relaxation": {"source": "a calculated one from the Alexandria database", "space_group": "P2/m", "cell": {"a": 7.033, "b": 9.383, "c": 7.266, "beta": 90.89}, "sites": [["Rb", "1a", 0, 0, 0], ["Pb", "2l", 0.5, 0.2485, 0.5], ["Np", "1b", 0, 0.5, 0], ["Br", "2m", 0.2681, 0, 0.62], ["Br", "2n", 0.2437, 0.5, 0.6756], ["Br", "4o", 0.2487, 0.2847, 0.154]]}}, "values": {"formation_energy_eV_per_atom": -1.492, "energy_above_hull_meV_per_atom": 52, "band_gap_eV": 2.5, "gap_is_direct": false, "least_direct_gap_eV": 2.52, "density_g_per_cm3": 4.88, "volume_Å3_per_atom": 39.03, "magnetic_order": "ferromagnetic", "kind_of_order_is_decided_in_this_method": false, "net_moment_μB_per_formula_unit": 4.0, "band_gap_with_spin_orbit_eV": 1.65, "dimensions_of_bonding": 3, "is_polar": false, "nearest_neighbours_Å": {"Np–Br": 2.9, "Pb–Br": 2.96, "Rb–Br": 3.33}, "neighbours": {"Rb": "6 Br (2 at 3.33 and 4 at 3.34 Å) [RbBr₆ octahedron, angles 76 to 104°]", "Pb": "6 Br (2 at 2.96, 2 at 3.04 and 2 at 3.21 Å) [PbBr₆ octahedron, angles 78 to 99°]", "Np": "6 Br (4 at 2.90 and 2 at 2.95 Å) [NpBr₆ octahedron, angles 87 to 93°]", "Br1": "2 Pb at 2.96 Å (102° apart) and 1 Rb at 3.33 Å", "Br2": "1 Np at 2.95 Å and 2 Pb at 3.21 Å", "Br3": "1 Np at 2.90 Å, 1 Pb at 3.04 Å and 1 Rb at 3.34 Å"}, "lowest_mixture_of_other_formulas": [{"formula": "RbPb2Br5", "space_group": "I4/mcm", "share_of_atoms": 0.667, "formation_energy_eV_per_atom": -1.328, "structure_is_from": "the Materials Project"}, {"formula": "NpBr3", "space_group": "P6_3/m", "share_of_atoms": 0.333, "formation_energy_eV_per_atom": -1.975, "structure_is_from": "the Materials Project"}], "energy_above_that_mixture_meV_per_atom": 52}, "notes_on_the_results": {"notes": ["The lowest orders that were compared lie within 1 meV per magnetic atom of each other, so in this method the crystal would order only below about 10 K, if at all, unless other pairs of spins couple more strongly.", "Through its 6 Br, Pb shares edges with 2 Pb, and corners with 4 Np. Through its 6 Br, Np shares corners with 8 Pb. That count leaves out Rb.", "The magnetic order is undecided, since the lowest states are too close to rank with confidence.", "The gap depends on the order: in r²SCAN+U and on the same k-points, another state, with opposed spins and no net moment, has a gap that is 0.06 eV wider.", "Occupations of the f shells' natural orbitals, out of 1 for each spin, with U = 1 eV on Np: Np, majority 1.00 × 3, 0.99, 0.04 × 2, 0.01 and minority 0.04, 0.03 × 2, 0.01 × 3, 0.00. These 5f orbitals are found without spin–orbit coupling, which would mix them, so the real states are combinations of them.", "The electrons with a U may settle in several states, and this is the lowest that a search found in this cell.", "The band gap is indirect, from the zone-boundary point k = (0.5, 0.5, 0) to the zone-boundary point k = (0.5, 0, 0). Both edges of the gap belong to the majority spin. The least direct gap within one spin lies at the zone-boundary point k = (0.5, 0, 0). Here k is in the reciprocal axes of the conventional cell."]}, "run_times": {"relaxation_and_ground_state": ["The learned potential PET-OMat, first guess at the structure, which DFT may not use (12 atoms): 9 s on 4 vCPUs (AMD EPYC).", "r²SCAN+U single point, 13 runs (spin-polarised): from 34 s (12 atoms, 12 k-points, light settings) to 1.9 min (12 atoms, 24 k-points) on 4 vCPUs (Intel Xeon), summing to 13 min.", "r²SCAN+U search for the lowest filling of the orbitals, 2 runs (12 atoms, 8 k-points, spin-polarised, light settings): 46 to 47 s each on 4 vCPUs (Intel Xeon).", "r²SCAN+U relaxation, 3 runs (spin-polarised): from 1.9 min (12 atoms, 96 k-points, 2 steps) to 5.0 min (24 atoms, 48 k-points, 2 steps) on 16 vCPUs (Intel Xeon), summing to 9.3 min.", "r²SCAN+U single point with band energies, 4 runs (12 atoms, spin-polarised): from 24 s (16 k-points, bands at 15 k-points) to 65 s (96 k-points, bands at 30 k-points) on 16 vCPUs (Intel Xeon), summing to 3.3 min.", "r²SCAN+U+SOC single point with band energies, 2 runs (12 atoms, 16 k-points): 8.2 min (bands at 15 k-points) and 13 min (with a search for the band edges over many further k-points) on 16 vCPUs (Intel Xeon).", "Together these used 9.9 vCPU-hours."]}}